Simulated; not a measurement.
{"formula": "Sc3Sn", "space_group": "P6_3/mmc", "property": "Mössbauer parameters", "of": {"nucleus": "119Sn"}, "method": {"name": "r²SCAN", "program": "dft", "known_error": "In our tests its isomer shifts missed 27 measured ones by 0.12 mm/s on average, and its splittings were typically a quarter off, and too large for tin(II)."}, "notes": ["The parameters are for atoms at rest. Velocities are for the γ ray of 23.87 keV. The splitting has the sign of eQVzz, for the excited level's tabulated quadrupole moment Q of −132 mb (Stone, IAEA, INDC(NDS)-0833, 2021).", "The hyperfine field rests on the calculated magnetic order, leaves out its orbital and dipolar parts, and isn't given as a value. At Sb in Pd₂MnSb it was 15% too large (Phys. Rev. C 13, OSTI 7362589).", "The isomer shift is against CaSnO₃ or SnO₂, from the density at the nucleus by a straight line that is fitted to the measured shifts of 27 sites. How well it ranks similar crystals hasn't been tested.", "Spin–orbit coupling is left out, which can move the gradients at and beside Sn. In our tests it moved some heavy elements' by next to nothing, and Bi's in Bi₂Se₃ by over half.", "The gradients are those of the magnetic state, whose order, uneven filling of the orbitals or slight distortion can give a site a gradient or an asymmetry that the structure's symmetry forbids.", "The remaining notes are on the crystal's structure and ground state.", "r²SCAN can give a metal moments that are too large, or that the real one lacks, and can choose the wrong order."], "caution": "The crystal's structure or ground state is in some doubt; see the notes after the results.", "structure": {"cell": {"a": 6.364, "c": 5.197}, "sites": [["Sc", "6h", 0.8309, 0.6618, 0.25], ["Sn", "2c", "1/3", "2/3", 0.25]], "relaxed_in": "r²SCAN", "starting_structure": "a calculated one from the Materials Project"}, "values": {"sites": {"Sn": {"isomer_shift_mm_per_s": 1.56, "quadrupole_splitting_mm_per_s": 0.01, "Vzz_1e21_V_per_m2": -0.151, "asymmetry": 0, "Vzz_axis": "along c", "contact_hyperfine_field_T": null}}}, "ground_state": {"method": "r²SCAN", "program": "dft", "energy_above_hull_meV_per_atom": 0, "magnetic_order": "ferromagnetic"}, "notes_on_the_results": {"notes": ["At Sn the calculation gives a contact hyperfine field of −29.4 T, counted as positive along the crystal's net spin moment.", "By Löwdin's projections, Sn's valence shell holds 1.41 s and 3.55 p electrons, of which the p orbital along the axis of Vzz holds 1.20 electrons, and the two across it 1.18 each on average. These counts move charge from anions to cations, so they compare only between sites with like neighbours, and to about 0.03 electron. In our tests an imbalance of under 0.2 electron followed the gradient poorly. In a few test crystals an s electron was worth about +3.6 mm/s of shift, and a p electron −0.4.", "The remaining notes are on the crystal's structure and ground state.", "Learned potentials relaxed some other structures of this formula and put them higher, and DFT didn't calculate them, so one may still be lower."]}, "run_times": {"this_property": ["r²SCAN single point with electric field gradients, 2 runs (8 atoms, spin-polarised): 17 s (1,200 k-points) and 39 s (2,704 k-points) on 16 vCPUs (AMD EPYC).", "r²SCAN single point (8 atoms, 640 k-points, spin-polarised): 59 s on 4 vCPUs (AMD EPYC).", "Together these used 19 vCPU-minutes."]}}